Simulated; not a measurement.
{"formula": "NiTi2O2(PO4)2", "space_group": "P2_1/c", "property": "orbital make-up of the electronic states", "method": {"name": "r²SCAN+U (U = 2.4 eV on Ni and 1.4 eV on Ti), with Löwdin's projections of the states", "program": "our DFT code", "known_error": "In our tests on eleven compounds of Cr to Ni, VASP's U, which acts on other orbitals than our DFT code's, gave the d states 1 to 9 points more of the valence edge, in one made the lowest empty state another band's, and moved the d states' centre up by up to 0.4 eV and the anion's p down by up to 0.6 in the five where those were compared, while another choice of orbitals often changes a share by 10 to 60% of itself."}, "notes": ["Our DFT code projects the states on free atoms' orbitals, made orthogonal by Löwdin's method, and our own script averages over energy, so counts and shares are approximate.", "A shell's centre is the mean energy of the middle 80% of its filled states, over all its element's atoms, and its marks are the means around their 10% and 90% points. Its count includes its share of the bonds, so a formally empty shell has one too.", "What a shell has below the lowest energy that is counted, as in the 2s bands of N, O and F, is left out, so its count can be short.", "Energies are from the valence-band top, and states are counted down to −12 eV. A shell may have gaps between its marks, so its centre is a mean and needn't be a level. Weight in a distant band can pull a mark far out, and the centre too.", "The U lowers the filled states of the shell that it acts on and raises the empty ones, so these figures depend on its size.", "The shares of the highest filled and the lowest empty state are means over any states that are degenerate with them. Those within 0.3 eV can differ, since a flatter band nearby can outweigh that state.", "The rest of the states lies in shells that aren't named, such as most elements' outer s, or in no orbital, as between the atoms. Most metals' empty p shells aren't projected on, so their neighbours' counts and shares take in part of that weight.", "The remaining notes are on the crystal's structure and ground state.", "In our tests on oxides of divalent Mn or Ni, the gap in r²SCAN with a U was mostly too narrow, by up to 1.8 eV.", "r²SCAN+U can choose the wrong magnetic order, or give one to a crystal that really has none."], "caution": "The crystal's structure or ground state is in some doubt; see the notes after the results.", "structure": {"cell": {"a": 7.355, "b": 7.354, "c": 7.298, "beta": 119.21}, "sites": [["Ni", "2a", 0, 0, 0], ["Ti", "4e", 0.2642, 0.2229, 0.7899], ["P", "4e", 0.2461, 0.6253, 0.9947], ["O", "4e", 0.0589, 0.7456, 0.4078], ["O", "4e", 0.2199, 0.0013, 0.3147], ["O", "4e", 0.2284, 0.1606, 0.0014], ["O", "4e", 0.2565, 0.5111, 0.175], ["O", "4e", 0.4434, 0.7391, 0.0739]], "relaxed_in": "r²SCAN+U (U = 2.4 eV on Ni and 1.4 eV on Ti)", "starting_structure": "a calculated one from the Materials Project"}, "values": {"filled_shells": {"Ni 3d": {"electrons_per_atom": 8.2, "centre_eV": -2.22, "lower_mark_eV": -4.9, "upper_mark_eV": -0.6}, "Ti 3d": {"electrons_per_atom": 1.9, "centre_eV": -3.32, "lower_mark_eV": -6.6, "upper_mark_eV": -1.0}, "P 3p": {"electrons_per_atom": 1.0, "centre_eV": -5.56, "lower_mark_eV": -6.6, "upper_mark_eV": -2.7}, "O 2p": {"electrons_per_atom": 5.0, "centre_eV": -3.0, "lower_mark_eV": -6.6, "upper_mark_eV": -0.7}}, "shares_within_0.3_eV_of_the_valence_band_top_percent": {"O 2p": 74, "Ni 3d": 19, "Ti 3d": 4, "the rest": 3}, "shares_within_0.3_eV_of_the_conduction_band_bottom_percent": {"Ti 3d": 81, "O 2p": 9, "Ni 3d": 5, "P 3p": 2, "the rest": 3}, "shares_of_the_highest_filled_state_percent": {"O 2p": 75, "Ni 3d": 18, "Ti 3d": 4, "the rest": 3}, "shares_of_the_lowest_empty_state_percent": {"Ti 3d": 86, "O 2p": 6, "P 3p": 5, "the rest": 3}, "other_spins_edge_below_the_valence_band_top_eV": 0.16, "other_spins_edge_above_the_conduction_band_bottom_eV": 0.01, "top_and_bottom_have_opposite_spins": false}, "ground_state": {"method": "r²SCAN+U", "program": "our DFT code", "energy_above_hull_meV_per_atom": 0, "magnetic_order": "ferromagnetic", "kind_of_order_is_decided_in_this_method": false}, "notes_on_the_results": {"notes": ["The remaining notes are on the crystal's structure and ground state.", "The magnetic order is undecided, since the lowest states are too close to rank with confidence."]}, "run_times": {"this_property": ["Our DFT code, r²SCAN+U single point with density of states (30 atoms, 4×4×4 k-mesh, 648-point k-mesh for the density of states, spin-polarised): 94 s on 16 vCPUs (AMD EPYC)."]}}